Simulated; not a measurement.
{"formula": "Fe3Pt4Cu2", "space_group": "C2/m", "property": "Bader charges", "method": {"name": "r²SCAN, with Bader's analysis of the density", "program": "our DFT code", "known_error": "In our tests on over 100 crystals, our DFT code's and VASP's mean charges of an element differed by 0.01 e in the median, and by about 0.3 e at most, in perchlorates, where our DFT code's match a calculation with all the electrons."}, "notes": ["Sites are numbered by element in the order of the structure's list, and are given only where an element's atoms differ by 0.05 e or more.", "A Bader charge is not an oxidation state: in a salt it's usually smaller, and in an alloy it also counts how the atoms share the space.", "Our own script averages the atoms' charges, and gives any maximum of the density on a bond between two like atoms of a non-metal or metalloid to those atoms.", "Electrons between the atoms, as in an electride, count as an atom's unless the density has a maximum there.", "The values leave out spin–orbit coupling.", "The remaining notes are on the crystal's structure and ground state.", "r²SCAN puts the magnetic metals Cr, Fe and Co too low in energy beside many of their compounds, so one that has been made can seem unstable, most of all where that element is among its competing phases.", "r²SCAN can give a metal moments that are too large, or that the real one lacks, and can choose the wrong order."], "values": {"mean_charges_e": {"Fe": 0.78, "Pt": -0.71, "Cu": 0.24}, "charges_of_unlike_sites_e": {"Fe1": 0.91, "Fe2": 0.72, "Pt1": -0.8, "Pt2": -0.62}, "mean_basin_volumes_Å3": {"Fe": 10.1, "Pt": 17.7, "Cu": 10.7}}, "structure": {"cell": {"a": 8.19, "b": 3.889, "c": 8.019, "beta": 106.4}, "sites": [["Fe", "2a", 0, 0, 0], ["Fe", "4i", 0.343, 0, 0.4377], ["Pt", "4i", 0.0178, 0, 0.3364], ["Pt", "4i", 0.3385, 0, 0.1098], ["Cu", "4i", 0.3224, 0, 0.772]], "relaxed_in": "r²SCAN", "starting_structure": "a calculated one from the Alexandria database"}, "ground_state": {"method": "r²SCAN", "program": "our DFT code", "energy_above_hull_meV_per_atom": 28, "magnetic_order": "ferromagnetic"}, "run_times": {"this_property": ["Our DFT code, r²SCAN single point with Bader charges (9 atoms, 768 k-points, spin-polarised): 53 s on 16 vCPUs (AMD EPYC)."]}}